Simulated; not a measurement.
{"step": "Zn(C2H5)(hfac)* → Zn(C2H5)* + hfac*", "abbreviations": {"hfac": "hexafluoroacetylacetonate, C5HO2F6"}, "face": "Ru(0001)", "about": "Part of a network of reactions for the thermal atomic layer deposition of Ru on itself. The slab was cut from the crystal at rev-vdW-DF2's lattice (a = 2.711, c = 4.276 Å), and is 6.4 Å thick, with its lowest 50% of atoms held. In rev-vdW-DF2's tests of this slab with Cl, CO and an adatom, a finer k-mesh than the energies' moved an energy of adsorption by up to 0.01 eV (0.5%), a wider cell (where the site was the same) by 0.01 eV (0.6%), and more held layers by 0.07 eV (3.3%), where the percentages are of those energies' mean size.", "method": "Plane-wave PAW DFT in our DFT code. rev-vdW-DF2 made the structures and vibrations, from starts that learned potentials proposed, and r²SCAN+rVV10, optB88-vdW and RPBE are single points on those structures. optB88-vdW is close kin to rev-vdW-DF2, so their agreement shows little, and RPBE has no dispersion, so it binds large fragments too weakly. A star marks what is adsorbed. Each fragment is alone in its cell on a clean face, where a film that grows is crowded and rough. Energies are electronic, with no zero-point energy unless they say so. The slab is Ru100, with its lowest 50 atoms held, in a cell of 1.59 nm² by 25 Å, with a dipole correction. Its k-mesh is 2×2 shifted for structures and 3×3 shifted for energies, which are extrapolated from a Gaussian smearing of 0.2 eV. Each energy had a search for lower electronic states. rev-vdW-DF2's also tested for a magnet, and the other methods have spin only where it found one. Wavenumbers are with the slab held still, so by the reduced mass the stretch of a bond to one of its atoms is too low, by up to about half where that atom is much the lighter. Reactants and products are each at their lowest found, and apart, from runs that aren't among those timed here. Free molecules and solids were relaxed in rev-vdW-DF2 too, in cells and meshes of their own, and each method has one cutoff for them and the slab. Atoms count as bonded within 1.22 times the sum of their covalent radii plus 0.1 Å, and hollows of different stacking aren't told apart.", "search": "The learned potential PET-MAD began 32 scans, and refined the lowest, which it also tried at 24 other places. Another learned potential climbed from 32 copies of the lowest tops. DFT tried 3 of the lowest paths, and a lower one may exist. Moves between sites and conformers are taken to be faster than the step. One calculator jumped between all these structures, which is the likely cause of any warning on its trajectory's energy.", "known_errors": ["Against 15 barriers of small molecules on Ru, Rh, Ir and NiAl, derived from measurements (three are those of functionals that match molecular beams, one of them RPBE), the mean absolute error was 0.41 eV (46% of the mean size) in rev-vdW-DF2, 0.50 (55%) in r²SCAN+rVV10, 0.35 (39%) in optB88-vdW and 0.16 (18%) in RPBE. On average rev-vdW-DF2 put the 7 from the gas 0.56 eV (77%) too low, the 5 splittings on the surface 0.29 eV (31%) too low and the 3 recombinations 0.28 eV (22%) too high. In rev-vdW-DF2, 29 differences between them of over 0.2 eV (0.87 on average) were 58% off, and 86% had the right sign. So rev-vdW-DF2 missed our pass mark (0.2 eV and 25%, with differences under 50% off and 85% right in sign). RPBE met it. Trends between faces are barely tested. No measured case had a halogen, a precursor or a large ligand, or was on Mo or a silicide.", "In all 26 whole reactions that were checked against tabulated enthalpies (of metal halides, carbonyls and RuO₄), all four methods put the way from the gaseous precursor to the film too far uphill, by a mean 1.6 to 1.9 eV a molecule (47% to 57% of the mean size). Their spread doesn't show this error, and how it's shared among the steps is unknown.", "A random 162 steps were searched again on PET-MAD alone, about three times as hard and from another seed. In rev-vdW-DF2 its top was over 0.1 eV lower (about 14% of a typical barrier) in 24, and that much higher in 11. Only 10 of the lower ones were converged saddles that lead to the products, and those were at most 0.5 eV lower.", "As a test of the program alone, VASP made r²SCAN+rVV10 single points on the same structures for 1099 steps of smaller fragments without spin. Its barriers differed from our DFT code's by a mean 0.004 eV (0.6% of their mean size), and by at most 0.03."], "outcome": "The top is a saddle that was converged on DFT's forces, with a negative curvature along its mode. DFT relaxations from its two sides gave the structures before and after it. Those could stop at 0.05 eV/Å, so either may be a shelf and no true minimum.", "top_above_the_reactants_eV": {"rev-vdW-DF2": 0.1, "r²SCAN+rVV10": 0.27, "optB88-vdW": 0.11, "RPBE": -0.08, "range": "0.35 eV, 250% of their mean size (0.17 eV without RPBE)"}, "top_above_the_free_molecule_eV": {"rev-vdW-DF2": -2.85, "r²SCAN+rVV10": -3.41, "optB88-vdW": -2.88, "RPBE": -0.21, "range": "3.20 eV, 137% of their mean size (0.56 eV without RPBE)", "signs": "agree"}, "reaction_energy_eV": {"rev-vdW-DF2": -0.07, "r²SCAN+rVV10": 0.08, "optB88-vdW": 0.0, "RPBE": -0.39, "range": "0.47 eV, 348% of their mean size (0.15 eV without RPBE)", "signs": "differ"}, "rates": {"about": "By transition-state theory, at kT/h over the highest in free energy of the top and the two sides, with no tunnelling, diffusion or count of equivalent paths. Where two fragments meet, a constant is per site, and is to be multiplied by both coverages. The adsorbate's atoms vibrate harmonically on a rigid slab, with imaginary modes and those under 50 cm⁻¹ raised to that, which understates the entropy of what is loosely bound.", "°C": [200, 300, 400], "forward": {"rev-vdW-DF2_zero_point_change_to_the_top_eV": -0.01, "rev-vdW-DF2_prefactor_over_the_top_at_300_°C_per_s": "1.2e+13", "log10_rate_constant_per_s": {"rev-vdW-DF2": [12.1, 12.3, 12.4], "r²SCAN+rVV10": [10.2, 10.7, 11.1], "optB88-vdW": [12.0, 12.2, 12.4], "RPBE": [13.0, 13.1, 13.1], "range": [2.8, 2.4, 2.0], "range_without_RPBE": [1.9, 1.6, 1.3]}}, "backward": {"rev-vdW-DF2_zero_point_change_to_the_top_eV": -0.01, "rev-vdW-DF2_prefactor_over_the_top_at_300_°C_per_s": "2.0e+12", "log10_rate_constant_per_s": {"rev-vdW-DF2": [10.6, 10.9, 11.1], "r²SCAN+rVV10": [10.3, 10.7, 10.9], "optB88-vdW": [11.2, 11.4, 11.6], "RPBE": [8.1, 8.9, 9.4], "range": [3.1, 2.5, 2.2], "range_without_RPBE": [0.9, 0.7, 0.7]}}, "from_the_gas": {"about": "Of an ideal gas that is trapped at every collision, and then either leaves or takes this step, on 15 sites a nm².", "collisions_per_site_and_s_at_10_Pa": [4700.0, 4200.0, 3900.0], "log10_chance_per_collision": {"rev-vdW-DF2": [0.0, 0.0, 0.0], "r²SCAN+rVV10": [0.0, 0.0, 0.0], "optB88-vdW": [0.0, 0.0, 0.0], "RPBE": [-5.4, -5.6, -5.6], "range": [5.4, 5.6, 5.6], "range_without_RPBE": [0.0, 0.0, 0.0]}}}, "in_rev-vdW-DF2": {"apart": {"Zn(C2H5)(hfac)*": "Zn to 3 Ru; O to 1 Ru (×2); C to 1 Ru (×3)", "Zn(C2H5)*": "Zn to 3 Ru", "hfac*": "O to 2 Ru (×2); C to 1 Ru (×2); C to 2 Ru"}, "along_the_path": {"before": {"eV_against_the_top_on_the_structures_mesh": -0.09, "parting_Zn1–O14_Å": 2.13, "bonded": "Zn to 3 Ru; O to 1 Ru (×2); C to 1 Ru (×3)"}, "top": {"eV_against_the_top_on_the_structures_mesh": 0.0, "parting_Zn1–O14_Å": 2.54, "bonded": "Zn to 3 Ru; O to 1 Ru; C to 1 Ru (×3); O to 2 Ru"}, "after": {"eV_against_the_top_on_the_structures_mesh": -0.11, "parting_Zn1–O14_Å": 3.79, "bonded": "Zn to 3 Ru; O to 2 Ru (×2); C to 1 Ru (×2); C to 2 Ru"}}, "at_the_top": {"bonds_to_the_slab_Å": {"Zn1–Ru(s)": [2.66, 2.79, 2.81], "O9–Ru(s)": [2.14], "C10–Ru(s)": [2.17], "C11–Ru(s)": [2.37], "C13–Ru(s)": [2.13], "O14–Ru(s)": [2.23, 2.24]}, "own_bonds_Å": {"Zn1–C2": 1.98, "C2–C5": 1.53, "O9–C10": 1.37, "C10–C11": 1.44, "C11–C13": 1.47, "C13–O14": 1.4, "C13–C15": 1.52, "C15–F16": 1.35, "C15–F17": 1.36, "C15–F18": 1.36, "C10–C19": 1.53, "C19–F20": 1.38, "C19–F21": 1.35, "C19–F22": 1.35}, "bader_charge_e": -1.09, "bader_charges_e": {"Zn1": 0.6, "C2": -0.25, "C5": 0.04, "O9": -1.02, "C10": 0.5, "C11": -0.12, "C13": 0.42, "O14": -0.99, "C15": 1.72, "F16": -0.64, "F17": -0.64, "F18": -0.62, "C19": 1.71, "F20": -0.64, "F21": -0.61, "F22": -0.64}, "work_function_eV": {"clean": 5.29, "with_it": 5.32}, "d_band_centre_of_the_bonded_atoms_when_clean_eV": -1.46, "largest_move_of_a_slab_atom_Å": 0.07, "wavenumbers_cm-1": "13 31 38 41 51 56 60 61 69 69 86 105 122 152 189 217 222 224 229 259 294 325 352 357 369 428 446 489 490 511 542 556 607 619 631 678 728 755 779 872 890 921 955 970 985 1024 1048 1079 1090 1107 1155 1171 1203 1206 1247 1359 1394 1401 1440 1442 2916 2948 2972 2991 3011 3069", "structure_Å": "Zn1 0.00 0.00 2.25; C2 0.39 0.17 4.18; H3 0.05 -0.79 4.62; H4 -0.25 0.97 4.57; C5 1.87 0.42 4.43; H6 2.21 1.37 3.97; H7 2.08 0.50 5.51; H8 2.50 -0.39 4.03; O9 -1.56 -2.02 1.93; C10 -1.36 -3.36 2.10; C11 -0.07 -3.99 2.12; H12 -0.06 -4.98 2.59; C13 1.28 -3.42 2.00; O14 1.42 -2.05 1.79; C15 2.25 -3.90 3.08; F16 2.21 -5.24 3.24; F17 3.54 -3.56 2.80; F18 1.96 -3.34 4.28; C19 -2.41 -3.97 3.03; F20 -3.69 -3.74 2.58; F21 -2.34 -3.41 4.25; F22 -2.28 -5.31 3.17; Ru(s) 1.49 0.68 0.00; Ru(s) 0.16 -1.66 0.00; Ru(s) -1.23 0.67 -0.01; Ru(s) -2.54 -1.73 0.05; Ru(s) -1.23 -4.11 0.06; Ru(s) 1.50 -4.09 0.00; Ru(s) 2.80 -1.72 0.05"}}, "notes": ["Whatever has over nine atoms other than H is in a wider cell than the rest. Each energy is taken against its own cell's clean slab.", "No barrier was sought between the gas and its adsorbed state.", "In RPBE the top lies below the reactants or the products, so the barrier is only the rise to the higher of those."], "doubts": ["Some of these results are doubtful; see the notes after them."], "notes_on_the_results": {"doubts": ["On a rigid slab the saddle has no imaginary mode, so its lowest one is left out of the rates."]}, "run_times": ["a search for a fragment's poses with the learned potential PET-MAD (122 atoms): 1,154 s on 16 vCPUs (AMD EPYC).", "a search for a step's saddles with the learned potential PET-MAD (122 atoms): 1,121 s on 16 vCPUs (AMD EPYC).", "rev-vdW-DF2 search for a saddle and its ends in our DFT code, with the learned potential PET-MAD choosing the steps, 2 runs (122 atoms): 2,967 to 3,104 s each on 16 vCPUs (Intel Xeon).", "rev-vdW-DF2 relaxation of a slab in our DFT code (100 atoms): 82 s on 16 vCPUs (AMD EPYC).", "rev-vdW-DF2 single point on a slab in our DFT code, with a search for lower electronic states, 2 runs (100 atoms): 47 to 779 s each on 16 vCPUs (AMD EPYC).", "r²SCAN+rVV10 single point on a slab in our DFT code, with a search for lower electronic states, 2 runs (100 to 122 atoms): 266 to 1,198 s each on 16 vCPUs (AMD EPYC, Intel Xeon).", "optB88-vdW single point on a slab in our DFT code, with a search for lower electronic states, 2 runs (100 to 122 atoms): 78 to 177 s each on 16 vCPUs (AMD EPYC).", "RPBE single point on a slab in our DFT code, with a search for lower electronic states, 2 runs (100 to 122 atoms): 54 to 185 s each on 16 vCPUs (AMD EPYC, Intel Xeon).", "searches for saddles and their ends with a learned potential, and not DFT (122 atoms): 55 s on one shared H100.", "a run of our DFT code that needed more memory (122 atoms): 2,649 s on 16 vCPUs (Intel Xeon).", "rev-vdW-DF2 single point on a slab in our DFT code, with a search for lower electronic states (122 atoms): 615 s on 32 vCPUs (Intel Xeon).", "rev-vdW-DF2 force constants of an adsorbate by finite differences in our DFT code, 4 runs (122 atoms): 1,124 to 3,224 s each on 16 vCPUs (AMD EPYC, Intel Xeon)."]}